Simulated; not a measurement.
{"what": "The least recoil energy that knocks H off a surface, as in sputtering and in the ion step of plasma atomic layer etching", "surface": "Ge(100)-(2×1), with one SH and one H on each dimer, and every SH on the same side of the row", "kick": "It's given to the H atom, along the outward normal.", "series": "Other records change the material, its ending, the modifier, its coverage, the kicked atoms or the angle.", "method": "Born–Oppenheimer molecular dynamics in plane-wave PAW DFT, with r²SCAN in VASP, a cutoff of 400 eV and no dipole correction. It has a shifted 2×2 mesh, Gaussian smearing of 0.08 eV, whose free energy it follows, and the PAW files Ge, H and S.", "search": "The kicked atoms are given one common velocity, and the rest start still, at 0 K. Velocity Verlet moves them on VASP's forces, with no thermostat and a time step that keeps each move under about 0.1 Å. As bonds stretch, the electrons are solved again from spin-polarised starts, and a lower state is taken. A trial near the threshold then goes back to about where that state became the lower. The energy that it still gains is added to the outward motion of the kicked atoms and their ligands. A trial ends once the leading atom has turned back, or has come clear, with whatever it carries, by 2.5 Å more than the covalent radii's sum and at least 4 Å, or by 0.8 Å less once it's over the whole slab and pulled by under 0.2 eV/Å. One that does neither in 1.6 ps or 700 steps, or that nears the slab's next image, counts as not leaving. One that is clear counts as leaving if it has energy to spare. That is its kinetic energy along the normal, less the binding that remains and the numerical drift of the total energy, of which a hot molecule, or one with atoms that weren't kicked, is charged only its rise's share. The binding comes from the slab and the fragment calculated apart, each neutral and as it stands. Kicks are tried until one that takes it off and one that doesn't lie within 6%. That assumes that a stronger kick never does less, which can fail where the atom runs into others or can take them with it. Where that seemed likely, a weaker kick was tried too.", "limits": "This is one site and one direction, and counts only the first flight. What leaves is taken to be neutral, and the electrons stay in their lowest state that was found. Their total spin is free to change, which a real flight may be too quick for, and would then cost more. There are no vibrations, which would spread the threshold, and no spin–orbit coupling, which would lower it for a heavy open-shell atom. It isn't the ion energy at which sputtering begins, since an ion passes on only part of its energy, and that has to be turned outwards.", "check_against_measurements": "Three thresholds in r²SCAN were checked against electron-beam damage. A threshold's largest part is the energy to free an atom, which was checked by 24 elements' cohesive energies, without zero-point or spin–orbit terms. In r²SCAN those are a mean of 0.36 eV (6%) off, and the differences between elements 0.51 eV (25%), of which 94% have the right sign. The three thresholds meet the marks that were set beforehand, but those differences miss theirs, of 20%, so a comparison between elemental solids is rough. Its bonds to other elements weren't checked.", "slab": "Ge₅₆H₂₄S₄, over 128 Å². The slab was cut from the bulk crystal, with 7 atomic layers and an H-capped back. The lowest 2 layers and their H are held. The best arrangements from annealing with the learned potential PET-MAD-S were at most 0.01 eV lower in DFT. Its lattice is r²SCAN+rVV10's, from our DFT code. Its free atoms were relaxed in r²SCAN in VASP, to a largest force of 0.04 eV/Å.", "threshold_in_r²SCAN": {"eV": 3.23, "between_eV": [3.141, 3.314], "found": "where the spare energy vanishes, by interpolation", "the_H_leaves_just_above_it_as": "H", "ratio_to_the_frozen_removal_energy": 1.02}, "the_kicked_atoms": {"about": "In r²SCAN, before the kick. Bonds are judged by distance, up to 1.25 times the covalent radii's sum, but none is counted between a compound's cations, and only one for an H on a non-metal. Bader's charges scatter by about 0.1 e between like atoms, and divide a bond between the host's own atoms unreliably.", "kicked_mass_Da": 1.0, "depth_of_the_H_under_the_highest_atom_Å": 0.89, "bonds_to_the_rest_Å": {"H–Ge": [1.54]}, "Bader_charges_e": {"the_kicked_H": -0.25, "mean_of_the_atoms_that_hold_it": {"Ge": 0.3}}, "the_slab's_gap_on_these_k_points_eV": 1.4}, "frozen_removal_energy": {"about": "The energy to take the kicked atoms far away with every atom frozen, theirs and the slab's, as single points on the r²SCAN structure. The slab and the free atoms are each neutral, and each the lowest that a few starting spins led to. The other methods start from r²SCAN's electronic states, and only rVV10 has long-range dispersion. Nothing relaxes, so it's more than a desorption energy.", "eV": {"r²SCAN": 3.16, "r²SCAN+rVV10": 3.17, "PBEsol": 3.15, "RPBE": 2.94, "HSE06": 3.14}, "the_methods": "agree that it costs energy", "spread_eV": 0.23, "spread_%_of_r²SCAN's": 7.4, "moments_in_r²SCAN_μB": {"free H": 1, "the slab that is left": 1.0}}, "trials_in_r²SCAN": [{"kick_eV": 3.141, "outcome": "H comes clear, but would fall back", "after_fs": 30, "steps_calculated": 29, "highest_rise_Å": 2.21, "kinetic_energy_along_the_normal_eV": 0.01, "binding_that_remains_eV": 0.11, "spare_eV": -0.1, "gained_by_changes_of_spin_state_eV": 0.02, "drift_of_the_total_energy_%_of_the_kick": 0.0}, {"kick_eV": 3.314, "outcome": "H leaves", "after_fs": 20, "steps_calculated": 27, "highest_rise_Å": 2.28, "kinetic_energy_along_the_normal_eV": 0.17, "binding_that_remains_eV": 0.09, "spare_eV": 0.08, "gained_by_changes_of_spin_state_eV": 0.03, "drift_of_the_total_energy_%_of_the_kick": 0.0}, {"kick_eV": 4.72, "outcome": "H leaves", "after_fs": 10, "steps_calculated": 25, "highest_rise_Å": 2.22, "kinetic_energy_along_the_normal_eV": 1.62, "binding_that_remains_eV": 0.09, "spare_eV": 1.52, "gained_by_changes_of_spin_state_eV": 0.04, "drift_of_the_total_energy_%_of_the_kick": 0.1}], "the_slowest_flight_that_left": {"about": "In r²SCAN, after the kick of 3.314 eV. The rise, the kinetic energy and the pull are along the normal, for the centre of mass of the kicked atoms with any ligands that hung on them, less any that have broken away. Their moment is that within the PAW spheres, which hold only part of it.", "columns": ["fs", "rise_Å", "kinetic_energy_eV", "the_cell's_potential_energy_eV", "pull_back_eV_per_Å", "moment_μB"], "rows": [[2.26, 0.53, 2.28, 1.03, 2.69, 0.0], [5.28, 1.05, 0.99, 2.29, 2.18, 0.0], [9.8, 1.56, 0.45, 2.81, 0.69, 0.33], [16.14, 2.05, 0.23, 3.02, 0.28, 0.36]], "hardest_pull_eV_per_Å": 2.69, "at_a_rise_of_Å": 0.53, "as_H_comes_clear": {"angle_from_the_normal_deg": 28, "kinetic_energy_of_its_sideways_motion_eV": 0.05, "kinetic_energy_of_the_slab_eV": 0.03, "largest_move_of_an_atom_of_the_slab_Å": 0.04}}, "least_energy_of_a_particle_that_could_give_the_kick": {"about": "By the kinematics of one elastic head-on collision, from the r²SCAN threshold. They hold only for one direct hit from behind the atom, as by an electron that has crossed a thin foil, and aren't thresholds for a plasma's ions.", "an_ion_eV": {"He": 5.03, "Ne": 17.8, "Ar": 33.7, "Kr": 68.8, "Xe": 107.0}, "an_electron_keV": 1.49}, "tests_of_the_method": {"The frozen removal energy in r²SCAN on a Γ-centred 3×3 mesh": {"eV": 3.16, "difference_eV": 0.0, "difference_%": 0.0}, "The frozen removal energy in r²SCAN with harder or semicore PAW files at 600 eV": {"eV": 3.16, "difference_eV": 0.0, "difference_%": 0.2}}, "structure": {"about": "In Å, with atoms counted from 0.", "cell": [[11.313, 0.0, 0.0], [0.0, 11.313, 0.0], [0.0, 0.0, 25.6]], "symbols": ["Ge", "Ge", "Ge", "Ge", "Ge", "Ge", "Ge", "Ge", "Ge", "Ge", "Ge", "Ge", "Ge", "Ge", "Ge", "Ge", "Ge", "Ge", "Ge", "Ge", "Ge", "Ge", "Ge", "Ge", "Ge", "Ge", "Ge", "Ge", "Ge", "Ge", "Ge", "Ge", "Ge", "Ge", "Ge", "Ge", "Ge", "Ge", "Ge", "Ge", "Ge", "Ge", "Ge", "Ge", "Ge", "Ge", "Ge", "Ge", "Ge", "Ge", "Ge", "Ge", "Ge", "Ge", "Ge", "Ge", "H", "H", "H", "H", "H", "H", "H", "H", "H", "H", "H", "H", "H", "H", "H", "H", "S", "H", "S", "H", "H", "H", "H", "H", "S", "H", "S", "H"], "positions": [[8.485, 5.657, 2.938], [0.0, 8.485, 2.938], [8.485, 0.0, 2.938], [0.0, 2.828, 2.938], [2.828, 5.657, 2.938], [5.657, 8.485, 2.938], [2.828, 0.0, 2.938], [5.657, 2.828, 2.938], [9.899, 4.243, 4.353], [1.414, 7.071, 4.353], [9.899, 9.899, 4.353], [1.414, 1.414, 4.353], [4.243, 4.243, 4.353], [7.071, 7.071, 4.353], [4.243, 9.899, 4.353], [7.071, 1.414, 4.353], [0.025, 5.631, 5.755], [2.849, 8.465, 5.754], [11.289, 0.025, 5.762], [2.804, 2.853, 5.761], [5.631, 5.682, 5.762], [8.46, 8.51, 5.761], [5.679, 11.29, 5.755], [8.51, 2.803, 5.755], [1.413, 4.243, 7.259], [4.236, 7.076, 7.257], [1.417, 9.901, 7.087], [4.242, 1.412, 7.085], [7.073, 4.239, 7.082], [9.904, 7.07, 7.081], [7.067, 9.902, 7.257], [9.897, 1.417, 7.26], [2.819, 5.667, 8.717], [5.644, 8.495, 8.715], [2.836, 11.308, 8.464], [5.666, 2.819, 8.455], [8.496, 5.647, 8.451], [0.011, 8.476, 8.456], [8.475, 0.006, 8.715], [11.308, 2.835, 8.719], [4.312, 4.165, 9.994], [7.147, 7.0, 9.986], [4.166, 9.983, 10.039], [6.986, 1.484, 10.032], [9.828, 4.327, 10.031], [1.332, 7.149, 10.037], [9.975, 9.827, 9.99], [1.491, 1.342, 10.005], [6.208, 5.109, 11.245], [9.005, 7.97, 11.257], [5.128, 0.529, 11.312], [7.977, 3.335, 11.287], [10.785, 6.186, 11.308], [2.299, 9.013, 11.297], [0.518, 10.796, 11.271], [3.346, 2.314, 11.28], [7.637, 4.81, 2.006], [9.333, 6.506, 2.008], [0.85, 9.334, 2.009], [10.465, 7.64, 2.005], [7.641, 10.466, 2.0], [9.332, 0.846, 2.002], [10.468, 1.982, 2.001], [0.847, 3.673, 2.001], [1.982, 4.81, 2.002], [3.674, 6.502, 2.0], [4.812, 7.638, 2.001], [6.503, 9.33, 2.001], [1.98, 10.467, 2.006], [3.677, 0.849, 2.008], [4.809, 1.98, 2.006], [6.505, 3.678, 2.008], [5.782, 5.576, 13.425], [4.919, 6.571, 13.156], [8.388, 8.731, 13.282], [7.779, 7.581, 13.631], [5.501, 0.163, 12.764], [8.316, 2.997, 12.755], [11.143, 5.825, 12.765], [2.664, 8.645, 12.753], [11.267, 0.209, 13.318], [10.636, 10.382, 13.653], [2.653, 2.958, 13.314], [3.705, 3.782, 13.495]], "held_atoms": [0, 1, 2, 3, 4, 5, 6, 7, 8, 9, 10, 11, 12, 13, 14, 15, 56, 57, 58, 59, 60, 61, 62, 63, 64, 65, 66, 67, 68, 69, 70, 71], "kicked_atoms": [76], "direction_of_the_kick": [0, 0, 1], "moves_of_over_0.2_Å_by_the_end_of_the_trial_at_3.314_eV": {"H 76": [-0.36, 0.36, 2.28]}}, "run_times": ["r²SCAN relaxation in VASP (84 atoms): 455 s on 32 vCPUs (AMD EPYC).", "single point in VASP (r²SCAN), 9 runs (83 to 84 atoms): 89 to 1,779 s each on 32 vCPUs (AMD EPYC, Intel Xeon).", "single points of a free atom or molecule in VASP, in several spin states (r²SCAN), 2 runs (1 atoms): 19 to 30 s each on 16 vCPUs (AMD EPYC, Intel Xeon).", "a leg of a r²SCAN trajectory in VASP, 3 runs (84 atoms): 992 to 2,976 s each on 32 vCPUs (AMD EPYC).", "single points in VASP (r²SCAN, r²SCAN+rVV10, PBEsol, RPBE), 2 runs (83 to 84 atoms): 231 to 372 s each on 32 vCPUs (AMD EPYC).", "single points of a free atom or molecule in VASP, in several spin states (r²SCAN, r²SCAN+rVV10, PBEsol, RPBE) (1 atoms): 44 s on 16 vCPUs (Intel Xeon).", "r²SCAN single point in VASP, with Bader's charges by critic2 (84 atoms): 149 s on 32 vCPUs (AMD EPYC).", "single points in VASP (r²SCAN, HSE06), 2 runs (83 to 84 atoms): 878 to 1,720 s each on 32 vCPUs (AMD EPYC, Intel Xeon).", "single points of a free atom or molecule in VASP, in several spin states (r²SCAN, HSE06) (1 atoms): 64 s on 16 vCPUs (AMD EPYC)."]}